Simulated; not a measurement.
{"formula": "Ba3ScZr2O9", "space_group": "P-3m1", "property": "magnetic moments under pressure", "method": {"name": "r²SCAN, from cells of slightly less and more volume with the shape and atoms relaxed, at 0 K", "program": "dft", "known_error": "In our tests of r²SCAN on three strongly magnetic metals, the net moment's fall with pressure was within 12% of the measured one in two of them, but three times too small in YFe₂, and in 29 crystals whose d ln m/d ln V was 1 or more, another meta-GGA found no magnetic order in half, and typically differed by a factor of two in the rest."}, "notes": ["The remaining notes are on the crystal's structure and ground state.", "r²SCAN can give a metal moments that are too large, or that the real one lacks, and can choose the wrong order."], "caution": "The crystal's structure or ground state is in some doubt; see the notes after the results.", "structure": {"cell": {"a": 5.938, "c": 7.279}, "sites": [["Ba", "1a", 0, 0, 0], ["Ba", "2d", "1/3", "2/3", 0.337], ["Sc", "1b", 0, 0, 0.5], ["Zr", "2d", "1/3", "2/3", 0.8305], ["O", "3e", 0.5, 0, 0], ["O", "6i", 0.1672, 0.8328, 0.6674]], "relaxed_in": "r²SCAN", "starting_structure": "a calculated one from the Alexandria database"}, "values": {"log_moment_slope_with_log_volume": 0.39, "hydrostatic_bulk_modulus_GPa": 148}, "ground_state": {"method": "r²SCAN", "program": "dft", "energy_above_hull_meV_per_atom": 33, "magnetic_order": "ferromagnetic", "kind_of_order_is_decided_in_this_method": false}, "notes_on_the_results": {"notes": ["With 2% less and more volume (steps of 0.02 in ln V), and the shape and atoms relaxed, in the same magnetic order, the pressure changes by +3.09 and −2.83 GPa, which is a bulk modulus of 148 GPa. Each 1% of volume changes a by 0.33% and c by 0.33%.", "The integral of the spin density's size, which is 0.09 μB per atom, changes by −0.78% when squeezed and by +0.76% when stretched, so d ln m/d ln V is 0.39. The net moment doesn't change.", "The remaining notes are on the crystal's structure and ground state.", "The magnetic order is undecided, since the lowest states are too close to rank with confidence.", "The ground state's Fermi level lies about 0.2 eV below a gap of about 3.9 eV, with 1 hole between them for every 15 atoms. The crystal's carriers and moments are those of holes in its anions' p bands. A functional without exact exchange spreads such holes too far, and so can a hybrid on the same symmetric structure. A real crystal would probably trap them, on single anions or in bonds between two, and not be a magnetic metal."]}, "run_times": {"this_property": ["r²SCAN relaxation in a fixed cell, 5 runs (15 atoms, 525 k-points, spin-polarised): from 21 s (2 steps) to 61 s (4 steps) on 16 vCPUs (Intel Xeon), summing to 2.6 min."]}}